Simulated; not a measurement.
{"series": "Ions by the loss of Cl from SiClₙ(SH), in the gas", "what_changes": "the number of Cl ligands, n", "about": "These values are gathered from the members' own records, and the series may have further members that aren't given here. A pair of members is compared in the methods that have both. The methods disagree on it if two put it in opposite orders, each by more than any stated margin, and it's otherwise too close to tell if one is within that margin. Signs are counted likewise. A percentage is null where the mean size is within the margin. Agreement between methods doesn't show that they're right.", "quantities": [{"quantity": "the threshold at 0 K of dissociative attachment, with the electron on what is lost, in eV", "methods_and_checks": ["A threshold is the least energy that an electron has to bring for the parts at rest, with no barrier or resonance calculated, and a negative one means that the step gives out energy. Single points in PySCF, in a triple-zeta basis with diffuse functions (quadruple zeta for CCSD(T)), on ωB97X-D3(BJ) structures, with a shared spin–orbit shift and, unless the value is vertical, zero-point energy. A member may never have been made. Each ion has the lowest form that any start reached. Other isomers weren't searched for, and may lie lower. Thresholds of attachment aren't checked against measurements."], "members": [{"member": "e⁻ + SiCl(SH) → Si(SH) + Cl⁻", "ωB97M-V": 0.85, "PBE0-D3(BJ)": 0.77, "r²SCAN-D4": 0.73, "B2GP-PLYP-D3(BJ)": 0.78, "CCSD(T)": 0.78}, {"member": "e⁻ + SiCl2(SH) → SiCl(SH) + Cl⁻", "ωB97M-V": -0.88, "PBE0-D3(BJ)": -0.55, "r²SCAN-D4": -0.48, "B2GP-PLYP-D3(BJ)": -0.69, "CCSD(T)": -0.77}, {"member": "e⁻ + SiCl3(SH) → SiCl2(SH) + Cl⁻", "ωB97M-V": 1.11, "PBE0-D3(BJ)": 0.99, "r²SCAN-D4": 0.92, "B2GP-PLYP-D3(BJ)": 1.04, "CCSD(T)": 1.11}], "agreement": {"margin": 0.05, "all methods": {"on_each_member's_sign": {"agree": 3, "disagree": 0}, "on_each_pair's_order": {"agree": 3, "disagree": 0}}, "PBE0-D3(BJ) against ωB97M-V": {"on_each_member's_sign": {"agree": 3, "disagree": 0}, "on_each_pair's_order": {"agree": 3, "disagree": 0}, "mean_difference": 0.0433, "mean_absolute_difference_as_percent_of_the_mean_size": 18.7, "mean_absolute_difference_in_changes_between_members_as_percent_of_their_mean_size": 22.6}, "r²SCAN-D4 against ωB97M-V": {"on_each_member's_sign": {"agree": 3, "disagree": 0}, "on_each_pair's_order": {"agree": 3, "disagree": 0}, "mean_difference": 0.03, "mean_absolute_difference_as_percent_of_the_mean_size": 25.0, "mean_absolute_difference_in_changes_between_members_as_percent_of_their_mean_size": 29.6}, "B2GP-PLYP-D3(BJ) against ωB97M-V": {"on_each_member's_sign": {"agree": 3, "disagree": 0}, "on_each_pair's_order": {"agree": 3, "disagree": 0}, "mean_difference": 0.0167, "mean_absolute_difference_as_percent_of_the_mean_size": 11.6, "mean_absolute_difference_in_changes_between_members_as_percent_of_their_mean_size": 13.1}, "CCSD(T) against ωB97M-V": {"on_each_member's_sign": {"agree": 3, "disagree": 0}, "on_each_pair's_order": {"agree": 3, "disagree": 0}, "mean_difference": 0.0133, "mean_absolute_difference_as_percent_of_the_mean_size": 6.3, "mean_absolute_difference_in_changes_between_members_as_percent_of_their_mean_size": 9.0}}}, {"quantity": "the threshold at 0 K of dissociative ionisation, in eV", "methods_and_checks": ["A threshold is the least energy that an electron has to bring for the parts at rest, with no barrier or resonance calculated, and a negative one means that the step gives out energy. Single points in PySCF, in a triple-zeta basis with diffuse functions (quadruple zeta for CCSD(T)), on ωB97X-D3(BJ) structures, with a shared spin–orbit shift and, unless the value is vertical, zero-point energy. A member may never have been made. Each ion has the lowest form that any start reached. Other isomers weren't searched for, and may lie lower. The check that follows covers only the members that are marked as within it. On 16 measured thresholds of dissociative ionisation (of halomethanes, three hydrides and three carbonyls), ωB97M-V is off by a mean of 0.25 eV (2.1%), which passes the limit of 3% that was set beforehand, as do its trends."], "members": [{"member": "e⁻ + SiCl2(SH) → SiCl(SH)⁺ + Cl + 2 e⁻", "ωB97M-V": 11.8, "PBE0-D3(BJ)": 11.9, "r²SCAN-D4": 11.92, "B2GP-PLYP-D3(BJ)": 11.79, "CCSD(T)": 11.85}, {"member": "e⁻ + SiCl3(SH) → SiCl2(SH)⁺ + Cl + 2 e⁻", "ωB97M-V": 11.98, "PBE0-D3(BJ)": 11.98, "r²SCAN-D4": 11.98, "B2GP-PLYP-D3(BJ)": 11.9, "CCSD(T)": 12.0}], "agreement": {"margin": 0.05, "all methods": {"on_each_member's_sign": {"agree": 2, "disagree": 0}, "on_each_pair's_order": {"agree": 1, "disagree": 0}}, "PBE0-D3(BJ) against ωB97M-V": {"on_each_member's_sign": {"agree": 2, "disagree": 0}, "on_each_pair's_order": {"agree": 1, "disagree": 0}, "mean_difference": 0.05, "mean_absolute_difference_as_percent_of_the_mean_size": 0.4, "mean_absolute_difference_in_changes_between_members_as_percent_of_their_mean_size": 55.6}, "r²SCAN-D4 against ωB97M-V": {"on_each_member's_sign": {"agree": 2, "disagree": 0}, "on_each_pair's_order": {"agree": 1, "disagree": 0}, "mean_difference": 0.06, "mean_absolute_difference_as_percent_of_the_mean_size": 0.5, "mean_absolute_difference_in_changes_between_members_as_percent_of_their_mean_size": 66.7}, "B2GP-PLYP-D3(BJ) against ωB97M-V": {"on_each_member's_sign": {"agree": 2, "disagree": 0}, "on_each_pair's_order": {"agree": 1, "disagree": 0}, "mean_difference": -0.045, "mean_absolute_difference_as_percent_of_the_mean_size": 0.4, "mean_absolute_difference_in_changes_between_members_as_percent_of_their_mean_size": 38.9}, "CCSD(T) against ωB97M-V": {"on_each_member's_sign": {"agree": 2, "disagree": 0}, "on_each_pair's_order": {"agree": 1, "disagree": 0}, "mean_difference": 0.035, "mean_absolute_difference_as_percent_of_the_mean_size": 0.3, "mean_absolute_difference_in_changes_between_members_as_percent_of_their_mean_size": 16.7}}}, {"quantity": "the threshold at 0 K of dissociative attachment, with the electron on what remains, in eV", "methods_and_checks": ["A threshold is the least energy that an electron has to bring for the parts at rest, with no barrier or resonance calculated, and a negative one means that the step gives out energy. Single points in PySCF, in a triple-zeta basis with diffuse functions (quadruple zeta for CCSD(T)), on ωB97X-D3(BJ) structures, with a shared spin–orbit shift and, unless the value is vertical, zero-point energy. A member may never have been made. Each ion has the lowest form that any start reached. Other isomers weren't searched for, and may lie lower. Thresholds of attachment aren't checked against measurements."], "members": [{"member": "e⁻ + SiCl2(SH) → SiCl(SH)⁻ + Cl", "ωB97M-V": 1.85, "PBE0-D3(BJ)": 1.9, "r²SCAN-D4": 1.98, "B2GP-PLYP-D3(BJ)": 1.88, "CCSD(T)": 1.8}, {"member": "e⁻ + SiCl3(SH) → SiCl2(SH)⁻ + Cl", "ωB97M-V": 1.92, "PBE0-D3(BJ)": 1.96, "r²SCAN-D4": 2.04, "B2GP-PLYP-D3(BJ)": 1.95, "CCSD(T)": 1.94}], "agreement": {"margin": 0.05, "all methods": {"on_each_member's_sign": {"agree": 2, "disagree": 0}, "on_each_pair's_order": {"agree": 1, "disagree": 0}}, "PBE0-D3(BJ) against ωB97M-V": {"on_each_member's_sign": {"agree": 2, "disagree": 0}, "on_each_pair's_order": {"agree": 1, "disagree": 0}, "mean_difference": 0.045, "mean_absolute_difference_as_percent_of_the_mean_size": 2.4, "mean_absolute_difference_in_changes_between_members_as_percent_of_their_mean_size": 14.3}, "r²SCAN-D4 against ωB97M-V": {"on_each_member's_sign": {"agree": 2, "disagree": 0}, "on_each_pair's_order": {"agree": 1, "disagree": 0}, "mean_difference": 0.125, "mean_absolute_difference_as_percent_of_the_mean_size": 6.6, "mean_absolute_difference_in_changes_between_members_as_percent_of_their_mean_size": 14.3}, "B2GP-PLYP-D3(BJ) against ωB97M-V": {"on_each_member's_sign": {"agree": 2, "disagree": 0}, "on_each_pair's_order": {"agree": 1, "disagree": 0}, "mean_difference": 0.03, "mean_absolute_difference_as_percent_of_the_mean_size": 1.6, "mean_absolute_difference_in_changes_between_members_as_percent_of_their_mean_size": 0.0}, "CCSD(T) against ωB97M-V": {"on_each_member's_sign": {"agree": 2, "disagree": 0}, "on_each_pair's_order": {"agree": 1, "disagree": 0}, "mean_difference": -0.015, "mean_absolute_difference_as_percent_of_the_mean_size": 1.9, "mean_absolute_difference_in_changes_between_members_as_percent_of_their_mean_size": 100.0}}}]}